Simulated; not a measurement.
{"formula": "Tb(HCO2)3", "space_group": "R3m", "property": "large polarons", "method": {"name": "r²SCAN, by Fröhlich's model and Feynman's solution of it, from the band masses, the Born charges and the vibrations at Γ", "program": "our DFT code", "known_error": "In our tests on six simple semiconductors and halides, the electrons' coupling lay within 20% of the value that follows from measurements in five (listed by Devreese, arXiv:cond-mat/0004497) and was half of it in CuCl (whose measured phonon we took from memory), and holes, edges of d or f bands and compounds of Pb, Bi or Po weren't tested; none of those tests used our PAW files with 4f in the core."}, "notes": ["With 4f held in the core, the band edges are those of the other electrons, and the real crystal may have a 4f level between them.", "Masses are in electron masses, at the polar phonons' energy from each band edge, and α is the Fröhlich coupling. The model leaves out short-range forces, which can trap a carrier whatever its α.", "Here k is in the reciprocal vectors of the cell that is given.", "The remaining notes are on the crystal's structure and ground state.", "Tb is calculated as trivalent, with its 4f electrons held in the core, so their moment and levels are left out. Its PAW file is pslibrary's, regenerated with an added f projector that was set by agreement with VASP.", "Tb's filled 4f level can really lie above the anions' bands, and narrow the gap greatly.", "The gap in r²SCAN is usually too narrow, unless a real 4f level lies inside it."], "structure": {"cell": {"a": 10.377, "c": 3.968}, "sites": [["Tb", "3a", 0, 0, 0], ["H", "9b", 0.1614, 0.8386, 0.4752], ["C", "9b", 0.1797, 0.8203, 0.212], ["O", "9b", 0.1317, 0.8683, 0.9836], ["O", "9b", 0.2493, 0.7507, 0.1608]], "relaxed_in": "r²SCAN", "starting_structure": "a calculated one from the Materials Project"}, "values": {"electron_frohlich_coupling": 3.84, "electron_polaron_binding_meV": 205, "electron_polaron_mass_m_e": 3.1, "hole_frohlich_coupling": 7.04, "hole_polaron_binding_meV": null, "hole_polaron_mass_m_e": null, "mean_longitudinal_polar_phonon_meV": 51}, "ground_state": {"method": "r²SCAN", "program": "our DFT code", "energy_above_hull_meV_per_atom": 128, "magnetic_order_without_4f_moments": "none"}, "notes_on_the_results": {"notes": ["ε∞ is 2.97 and ε₀ is 7.10, and 1/ε∞ − 1/ε₀, as a mean over directions, is 0.196. The longitudinal polar modes that screen most lie between 26 and 207 meV. One mean stands for them only roughly.", "Electrons, at the zone-boundary point k = (0, 1, 0.5): the conductivity mass is 1.3, and α uses ⟨√m⟩² = 1.3, over 2 bands. Summed over the polar modes, α is 3.84, and with a mean phonon of 51 meV the length √(ħ/2mω) is 7.7 Å. The polaron is bound by 205 meV, and its mass is 3.1. The bands' mixing, which is left out, would make the polaron heavier.", "Holes, at the zone-boundary point k = (0, 1, 0.5): the conductivity mass is 2.0, and α uses ⟨√m⟩² = 4.4, over 2 bands. Summed over the polar modes, α is 7.04, and with a mean phonon of 53 meV the length √(ħ/2mω) is 4.1 Å. The polaron is bound by 435 meV, and its mass is 1300. With the band's anisotropy, the coupling is taken to add to the polaron's mass as α = 14.43 would in a round band. The bands' mixing, which is left out, would make the polaron heavier. By direction and band, the masses run from about 0.57 to 52 or more, so one mass stands for them only roughly. The polaron's binding and mass count as no value, since so strongly coupled a carrier may well trap itself and hop, which a large polaron's model doesn't describe."]}, "run_times": {"this_property": ["Our DFT code, r²SCAN DFPT Γ-point phonons, permittivity and Born charges with their ground state (13 atoms, 112 k-points): 75 s on 16 vCPUs (AMD EPYC).", "Our DFT code, r²SCAN single point with band energies (13 atoms, 112 k-points, bands at 56 k-points): 19 s on 4 vCPUs (Intel Xeon).", "Together these used 21 vCPU-minutes."]}}